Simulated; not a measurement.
{"formula": "RhS2O6F2", "space_group": "P-1", "property": "phonon spectrum", "method": {"name": "harmonic phonons by finite displacements in r²SCAN+rVV10", "program": "The DFT code for the forces and phonopy 4.13 for the interpolation, with our own scripts for the force constants and sums", "known_error": "In our tests of r²SCAN on magnetic insulators, mostly with a U, the highest optical frequency at Γ, without any longitudinal shift, was typically 1% from the measured one and at worst 35% (17 crystals), and the entropy, which lacks the spins' part, up to 22% too low (4)."}, "notes": ["The force constants are from frozen waves at 8 distinct wavevectors, on a superlattice that is at least 9 Å across. One further wave was calculated apart, and the interpolation doesn't use it.", "The LO–TO splitting is from Born charges and ε∞ found by perturbation theory with PBEsol+U, on the crystal as relaxed in PBEsol+U, with a U of 3.5 eV on Rh, so the longitudinal modes and the highest frequency are less sure than the rest.", "The optical frequencies at Γ are without the shift of the longitudinal modes.", "The sums over the modes are given whether or not the crystal survives to each temperature, and leave out anharmonicity, thermal expansion and the spins' part.", "An instability between the calculated wavevectors could be missed, as could a weak one to a uniform strain.", "The Debye temperature is that of a Debye spectrum with the same mean frequency, and can lie far from the usual one, which rests on the sound waves.", "The dispersion's lines are in the reciprocal axes of the conventional cell, and run from Γ up to the wave that doubles the primitive cell. A point with * is interpolated, which is least sure for the lowest branches, and can make a real mode imaginary. At ζ = 0 the longitudinal modes have their shift for that direction. On a superlattice under 10 Å across, a low mode with * can be off by half or more, as one was in our test of HfVGe. Here the interpolation may well make the lowest modes too soft.", "A negative frequency is an imaginary one.", "Wavevectors q are in the reciprocal axes of the conventional cell.", "The remaining notes are on the crystal's structure and ground state.", "Without a U, the gap in r²SCAN+rVV10 of a compound with moments on an open d shell can be several times too narrow.", "r²SCAN+rVV10 can choose the wrong magnetic order, or give one to a crystal that really has none."], "caution": "Some of these results are doubtful; see the notes after them.", "values": {"has_imaginary_modes": false, "highest_frequency_cm-1": 1351, "optical_frequencies_at_gamma_cm-1": [80, 81, 106, 119, 134, 152, 180, 184, 198, 264, 293, 322, 404, 414, 419, 430, 537, 538, 587, 595, 618, 632, 790, 833, 1037, 1077, 1136, 1138, 1263, 1279], "highest_longitudinal_frequency_at_gamma_cm-1": 1351, "frequencies_at_zone_boundary_cm-1": {"q = (0, 0, 1/2)": [30, 37, 50, 74, 91, 95, 126, 136, 146, 160, 186, 201, 270, 287, 330, 402, 415, 418, 431, 541, 543, 587, 596, 619, 632, 832, 848, 1072, 1087, 1136, 1138, 1262, 1280], "q = (0, 1/2, 1/2)": [47, 59, 68, 82, 101, 130, 134, 139, 144, 173, 179, 187, 262, 271, 320, 403, 417, 419, 436, 535, 540, 588, 598, 624, 639, 806, 810, 1041, 1068, 1141, 1150, 1290, 1329], "q = (0, 1/2, 0)": [51, 61, 70, 89, 101, 126, 132, 144, 149, 167, 173, 185, 265, 268, 325, 401, 417, 420, 433, 535, 540, 588, 598, 626, 641, 802, 811, 1054, 1060, 1140, 1151, 1284, 1340], "q = (1/2, 1/2, 1/2)": [52, 69, 84, 97, 113, 128, 128, 138, 142, 186, 192, 195, 246, 256, 321, 400, 415, 418, 425, 533, 540, 592, 605, 623, 643, 800, 814, 1045, 1047, 1152, 1213, 1280, 1310], "q = (1/2, 1/2, 0)": [59, 63, 84, 101, 113, 113, 132, 133, 147, 186, 191, 196, 252, 252, 321, 395, 418, 420, 423, 534, 539, 592, 608, 623, 643, 796, 815, 1042, 1050, 1151, 1213, 1283, 1314], "q = (1/2, 0, 0)": [65, 72, 84, 92, 113, 117, 135, 146, 158, 173, 195, 199, 247, 250, 326, 401, 407, 414, 428, 533, 539, 589, 605, 630, 645, 799, 811, 1043, 1050, 1158, 1239, 1280, 1285], "q = (1/2, 0, 1/2)": [70, 75, 82, 90, 112, 119, 136, 146, 155, 173, 192, 198, 251, 251, 324, 400, 409, 417, 425, 535, 538, 587, 606, 628, 645, 804, 809, 1045, 1049, 1159, 1235, 1280, 1283]}, "dispersion_cm-1": {"(ζ, 0, 0)": {"ζ = 0": [0, 0, 0, 80, 82, 106, 120, 134, 152, 180, 185, 208, 274, 293, 322, 404, 418, 419, 431, 537, 538, 587, 603, 618, 634, 790, 833, 1039, 1077, 1138, 1242, 1279, 1282], "ζ = 1/4*": [37, 63, 67, 84, 92, 112, 129, 148, 152, 158, 197, 208, 238, 302, 315, 401, 410, 421, 427, 533, 539, 593, 597, 631, 635, 793, 824, 1039, 1063, 1150, 1241, 1278, 1285], "ζ = 1/2": [65, 72, 84, 92, 113, 117, 135, 146, 158, 173, 195, 199, 247, 250, 326, 401, 407, 414, 428, 533, 539, 589, 605, 630, 645, 799, 811, 1043, 1050, 1158, 1239, 1280, 1285]}, "(0, ζ, 0)": {"ζ = 0": [0, 0, 0, 80, 82, 106, 122, 134, 152, 180, 184, 210, 265, 293, 322, 404, 418, 419, 430, 537, 538, 587, 595, 618, 643, 790, 833, 1045, 1077, 1138, 1140, 1279, 1347], "ζ = 1/4*": [-2, 38, 58, 81, 91, 117, 126, 140, 155, 177, 180, 194, 265, 280, 323, 403, 416, 420, 432, 535, 539, 590, 594, 622, 643, 793, 825, 1047, 1069, 1138, 1146, 1282, 1344], "ζ = 1/2": [51, 61, 70, 89, 101, 126, 132, 144, 149, 167, 173, 185, 265, 268, 325, 401, 417, 420, 433, 535, 540, 588, 598, 626, 641, 802, 811, 1054, 1060, 1140, 1151, 1284, 1340]}, "(0, 0, ζ)": {"ζ = 0": [0, 0, 0, 80, 82, 106, 119, 134, 152, 180, 185, 199, 265, 293, 324, 404, 414, 419, 430, 538, 544, 587, 596, 618, 632, 833, 843, 1077, 1079, 1136, 1138, 1263, 1279], "ζ = 1/4*": [21, 26, 35, 76, 87, 102, 123, 132, 149, 171, 186, 200, 268, 290, 328, 403, 414, 418, 430, 539, 544, 587, 596, 619, 632, 832, 846, 1074, 1084, 1136, 1138, 1262, 1279], "ζ = 1/2": [30, 37, 50, 74, 91, 95, 126, 136, 146, 160, 186, 201, 270, 287, 330, 402, 415, 418, 431, 541, 543, 587, 596, 619, 632, 832, 848, 1072, 1087, 1136, 1138, 1262, 1280]}}, "density_of_states": {"bin_width_cm-1": 100, "percent_of_modes": [13, 21, 7, 4, 11, 11, 7, 1, 5, 0, 6, 5, 6, 2]}, "mean_frequency_cm-1": 489, "mean_frequency_by_element_cm-1": {"Rh": 186, "S": 678, "O": 521, "F": 356}, "debye_temperature_of_the_mean_frequency_K": 939, "widest_gap_cm-1": 189, "branch_groups": [{"branches": 15, "range_cm-1": [0, 330], "kinetic_energy_percent": {"O": 47, "F": 22, "Rh": 19, "S": 13}}, {"branches": 4, "range_cm-1": [395, 436], "kinetic_energy_percent": {"O": 69, "F": 23}}, {"branches": 2, "range_cm-1": [529, 544], "kinetic_energy_percent": {"O": 60, "F": 24, "S": 16}}, {"branches": 2, "range_cm-1": [587, 608], "kinetic_energy_percent": {"O": 72, "S": 19}}, {"branches": 2, "range_cm-1": [618, 646], "kinetic_energy_percent": {"O": 72, "S": 19}}, {"branches": 2, "range_cm-1": [790, 848], "kinetic_energy_percent": {"F": 52, "S": 37, "O": 12}}, {"branches": 2, "range_cm-1": [1037, 1087], "kinetic_energy_percent": {"O": 84, "S": 16}}, {"branches": 4, "range_cm-1": [1136, 1351], "kinetic_energy_percent": {"O": 56, "S": 44}}], "zero_point_energy_meV_per_atom": 91.0, "vibrational_free_energy_meV_per_atom": {"50 K": 91, "100 K": 88, "200 K": 77, "298 K": 60, "600 K": -24, "1000 K": -186}, "vibrational_entropy_J_per_K_mol_atoms": {"50 K": 2.5, "100 K": 6.6, "200 K": 13.8, "298 K": 19.7, "600 K": 33.0, "1000 K": 44.5}, "isochoric_heat_capacity_J_per_K_mol_atoms": {"50 K": 4.0, "100 K": 8.0, "200 K": 13.0, "298 K": 16.3, "600 K": 21.4, "1000 K": 23.4}, "isochoric_specific_heat_at_298_K_J_per_g_K": 0.597, "mean_on_site_force_constant_N_per_m": {"Rh": 300, "S": 1245, "O": 396, "F": 222}, "rms_displacement_along_one_axis_at_298_K_Å": null, "rms_displacement_along_one_axis_at_0_K_Å": null, "rms_displacement_by_axis_at_298_K_Å": null}, "structure": {"cell": {"a": 4.813, "b": 4.977, "c": 6.914, "alpha": 92.56, "beta": 90.91, "gamma": 118.11}, "sites": [["Rh", "1a", 0, 0, 0], ["S", "2i", 0.3414, 0.6764, 0.7635], ["O", "2i", 0.0557, 0.6893, 0.8179], ["O", "2i", 0.34, 0.3943, 0.7989], ["O", "2i", 0.3688, 0.0438, 0.1801], ["F", "2i", 0.3284, 0.6851, 0.5387]], "relaxed_in": "r²SCAN+rVV10", "starting_structure": "a calculated one from the Alexandria database"}, "ground_state": {"method": "r²SCAN+rVV10", "program": "dft", "energy_above_hull_meV_per_atom": 46, "magnetic_order": "antiferromagnetic", "kind_of_order_is_decided_in_this_method": false}, "notes_on_the_results": {"notes": ["No mode is imaginary at the wavevectors that were calculated. Between them the interpolation dips to 45i cm⁻¹ in a few modes, which is probably its own error. Calculated directly at q = (−1/5, 1/5, 1/5), where it gave 42i, the lowest mode is 30 cm⁻¹. At its other dips, calculated directly, the lowest mode is 34 cm⁻¹ at q = (1/5, −1/5, 1/5). The interpolation dips at q = (1/5, −2/5, 0) and q = (0, 1/4, −1/4) too, where there is no direct result.", "The zone's boundary is listed only where a wave doubles the cell. The softest mode there has 37% of its kinetic energy on Rh, 36% on O and 21% on S, and moves the atoms mostly along b.", "The displacements are unsettled and may be far off, and the sums at 50 to 200 K are less sure than the rest, since they rest on the longest waves, which the interpolation makes too soft.", "The forces are those of its calculated antiferromagnetic order at 0 K.", "The remaining notes are on the crystal's structure and ground state.", "The crystal's relaxation began in space group P-3 with 11 atoms in the primitive cell, and didn't keep that symmetry.", "The magnetic order is undecided, since the lowest states are too close to rank with confidence.", "The ground state leaves out spin–orbit coupling, which is strong on Rh, and can change or remove the moments, and with them the order and any gap."]}, "run_times": {"this_property": ["r²SCAN+rVV10 single point, 199 runs (spin-polarised): from 13 s (22 atoms, 96 k-points) to 2.9 min (110 atoms, 20 k-points) on 16 vCPUs, summing to 3.2 h.", "PBEsol+U single point, 4 runs (22 atoms, spin-polarised): from 10 s (18 k-points, light settings) to 26 s (36 k-points) on 4 vCPUs (Intel Xeon), summing to 68 s.", "PBEsol+U search for the lowest filling of the orbitals, 2 runs (22 atoms, spin-polarised, light settings): 10 s (8 k-points) and 22 s (12 k-points) on 4 vCPUs (Intel Xeon).", "PBEsol+U relaxation, 3 runs (22 atoms, spin-polarised): from 9 s (32 k-points, 2 steps) to 29 s (36 k-points, 17 steps) on 16 vCPUs, summing to 64 s.", "PBEsol+U single point with band energies, 2 runs (22 atoms, 128 k-points, spin-polarised): 22 s (bands at 39 k-points) and 52 s (bands at 106 k-points) on 16 vCPUs (Intel Xeon).", "PBEsol+U DFPT permittivity and Born charges with their ground state (22 atoms, 48 k-points, further k-points of its own for the field's response, spin-polarised): 40 s on 16 vCPUs (Intel Xeon).", "phonopy, phonon spectrum and thermal properties from given force constants (11 atoms): 16 s on 4 vCPUs (Intel Xeon).", "phonopy, phonon density of states from given force constants (11 atoms): 7 s on 4 vCPUs (Intel Xeon).", "phonopy, phonon dispersion from given force constants (11 atoms): 2 s on 4 vCPUs (Intel Xeon).", "Together these used 52 vCPU-hours."]}}